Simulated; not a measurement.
{"formula": "Nd7S6Cl9", "space_group": "P2/c", "property": "surface energy and band edges", "of": {"face": "(3 1 1)", "termination": "Cl, with Cl at 0.12 Å, Cl at 0.84 Å and S2Cl2 at 1.20 Å beneath it as cut"}, "method": {"name": "r²SCAN+rVV10 on a slab", "program": "our DFT code"}, "notes": ["The cut isn't flat, but goes round some atoms.", "The cut breaks 6.4 Nd–Cl (2.84 to 3.40 Å) and 4.2 Nd–S (2.74 to 2.91 Å) bonds per nm², for the two new faces together.", "The slab is bare and stoichiometric. A learned potential (PET-OMat) chose its cut and starting positions, from which r²SCAN+rVV10 relaxed it, with its middle held.", "The remaining notes are on the crystal's structure and ground state.", "Nd is calculated as trivalent, with its 4f electrons held in the core, so their moment and levels are left out. Its PAW file is pslibrary's, regenerated with an added f projector that was set by agreement with VASP.", "The gap in r²SCAN+rVV10 is usually too narrow, but the 4f levels that are left out, above all Pr's and Tb's, can really lie inside a wide gap, and make the real one narrower still."], "caution": "Some of these results are doubtful; see the notes after them.", "values": {"surface_energy_J_per_m2": null, "ionisation_energy_eV": null, "electron_affinity_eV": null}, "structure": {"cell": {"a": 24.327, "b": 6.672, "c": 6.964, "beta": 97.73}, "sites": [["Nd", "2e", 0, 0.2134, 0.25], ["Nd", "4g", 0.1434, 0.1959, 0.8785], ["Nd", "4g", 0.2849, 0.1961, 0.3632], ["Nd", "4g", 0.4231, 0.2186, 0.0082], ["S", "4g", 0.0715, 0.0384, 0.5752], ["S", "4g", 0.2175, 0.0556, 0.6191], ["S", "4g", 0.361, 0.0551, 0.6883], ["Cl", "2f", 0.5, 0.944, 0.25], ["Cl", "4g", 0.0598, 0.4561, 0.9424], ["Cl", "4g", 0.1895, 0.4336, 0.2318], ["Cl", "4g", 0.3207, 0.4185, 0.0345], ["Cl", "4g", 0.4442, 0.3851, 0.3864]], "relaxed_in": "r²SCAN+rVV10", "starting_structure": "a measured one from the Crystallography Open Database", "slab": {"atoms": 220, "thickness_A": 19.8, "surface_cell": {"a": 9.64, "b": 29.39, "gamma": 86.4}}}, "ground_state": {"method": "r²SCAN+rVV10", "program": "our DFT code", "energy_above_hull_meV_per_atom": 27, "magnetic_order_without_4f_moments": "none"}, "notes_on_the_results": {"notes": ["More than 3.5 Å below the face, neighbouring atoms move 0.9 Å against each other as the slab relaxes, so it may no longer be a piece of this crystal. So its figures are unreliable, and none is given as a value."], "on_the_method": {"known_error": "None applies, since it gives no value."}}, "run_times": {"this_property": ["The learned potential PET-OMat, first guess at the structure, which DFT may not use (44 atoms): 11 s on 4 vCPUs (AMD EPYC).", "The learned potential PET-OMat, screening and relaxations of candidate slabs, 6 runs: from 10 s (at most 128 atoms) to 9.2 min (at most 128 atoms, 11 faces) on 16 vCPUs (AMD EPYC), summing to 27 min.", "Our DFT code, r²SCAN+rVV10 relaxation in a fixed cell, 8 runs (cell with vacuum): from 44 s (44 atoms, 9 k-points, 6 steps) to 6.7 min (220 atoms, 2 k-points, 8 steps) on 16 vCPUs, summing to 21 min.", "Our DFT code, r²SCAN+rVV10 single point, 17 runs: from 8 s (44 atoms, 9 k-points) to 2.9 min (44 atoms, 264 k-points) on 16 vCPUs (AMD EPYC), summing to 19 min.", "Our DFT code, r²SCAN+rVV10 single point (132 atoms, 24 k-points, cell with vacuum): 9.8 min on 32 vCPUs (AMD EPYC).", "Our DFT code, r²SCAN+rVV10 single point with band energies, 6 runs: from 13 s (44 atoms, 9 k-points, bands at 1 k-point) to 7.8 min (220 atoms, 3 k-points, bands at 10 k-points, cell with vacuum) on 16 vCPUs (AMD EPYC), summing to 18 min.", "Our DFT code, HSE06 single point with band energies (44 atoms, 9 k-points, bands at 4 k-points): 12 min on 32 vCPUs (Intel Xeon).", "Our DFT code, HSE06 single point (88 atoms, 2 k-points, cell with vacuum): 24 min on 32 vCPUs (Intel Xeon).", "Our DFT code, HSE06 single point (44 atoms, 4 k-points, cell with vacuum): 25 min on 16 vCPUs (AMD EPYC).", "Our DFT code, HSE06 single point, out of memory (132 atoms, 2 k-points, cell with vacuum): 10 s on 16 vCPUs (AMD EPYC).", "Together these used 54 vCPU-hours.", "These runs were for 5 cuts of its faces together."]}}